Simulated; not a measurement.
{"formula": "EuFeP2O7", "space_group": "P-1", "property": "refractive index and optical absorption", "method": {"name": "r²SCAN+U by independent particles, moved to HSE06's gap, without excitons, local fields, phonons or spin–orbit coupling", "program": "dft", "known_error": "We have no test on magnets, and in our tests on 54 other crystals with direct gaps over 1.2 eV, it missed the refractive index measured below the gap by 3% on average."}, "notes": ["HSE06 can hold up moments and open a false gap in a compound that is really a metal, as many with one d electron or a mixed valence are.", "The onsets share the error of HSE06's gap. In our tests on three rock-salt chalcogenides of divalent europium, HSE06's gap was 1 to 1.5 eV narrower than the measured one, and we have no test on its other compounds.", "The remaining notes are on the crystal's structure and ground state.", "r²SCAN can make the volume of a compound of divalent Eu 5% too small.", "r²SCAN puts europium's filled 4f states too high, so the real gap may be much wider than r²SCAN's.", "r²SCAN+U can choose the wrong magnetic order, or give one to a crystal that really has none."], "caution": "Some of these results are doubtful; see the notes after them.", "values": {"refractive_index_at_long_wavelengths": 1.78, "electronic_permittivity": 3.16, "refractive_index_at_589_nm": 1.98, "refractive_index_at_589_nm_by_polarisation": {"at 31° from b": 1.83, "at 29° from a": 1.87, "at 26° from c": 2.23}, "birefringence_at_long_wavelengths": 0.096, "birefringence_at_589_nm": 0.396, "abbe_number": null, "onset_of_direct_absorption_at_1_per_μm_eV": 2.27, "onset_above_band_gap_eV": 0.01, "onset_of_direct_absorption_at_10_per_μm_eV": 2.32, "direct_absorption_at_589_nm_per_μm": 0, "efficiency_of_an_ideal_solar_cell_0.5_μm_thick_by_direct_absorption_percent": 15.2}, "structure": {"cell": {"a": 6.735, "b": 6.719, "c": 6.541, "alpha": 66.01, "beta": 89.4, "gamma": 83.34}, "sites": [["Eu", "2i", 0.1364, 0.2341, 0.2825], ["Fe", "2i", 0.3438, 0.4036, 0.72], ["P", "2i", 0.1337, 0.7286, 0.244], ["P", "2i", 0.3631, 0.8613, 0.8365], ["O", "2i", 0.0275, 0.3744, 0.8297], ["O", "2i", 0.0536, 0.8635, 0.3677], ["O", "2i", 0.2258, 0.8983, 0.0274], ["O", "2i", 0.2609, 0.7076, 0.7679], ["O", "2i", 0.3052, 0.5462, 0.3726], ["O", "2i", 0.3725, 0.0908, 0.6597], ["O", "2i", 0.4331, 0.2478, 0.0457]], "relaxed_in": "r²SCAN+U (U = 2.5 eV on Fe)", "starting_structure": "a guess, made by putting other elements into another crystal's structure, and relaxing or resizing it with learned potentials"}, "ground_state": {"method": "r²SCAN+U", "program": "dft", "energy_above_hull_meV_per_atom": 15, "magnetic_order": "ferrimagnetic", "kind_of_order_is_decided_in_this_method": false}, "notes_on_the_results": {"notes": ["Every transition is moved up by 1.89 eV, which makes the least direct gap 2.27 eV, as in HSE06. That is also its band gap, to within 0.02 eV.", "The transition across r²SCAN+U's least direct gap, at Γ, is weak: its Kane energy 2|p|²/m is 0.02 eV, as a mean over polarisations. That is summed over the 6 transitions within about 0.03 eV of the lowest. No transition at that point up to 3.0 eV higher has a mean Kane energy of 1 eV. But absorption is strong just above that gap, so the transition across the least direct gap doesn't describe the edge.", "The polarisations' onsets lie close together: their spread, from where one reaches 1 per μm to where all do, is 0.04 eV.", "Up to 9 eV, the mean ε₂, smoothed by 0.1 eV, has peaks of 2.2 at 2.4 eV, 0.44 at 4.6 eV and 0.60 at 5.4 eV.", "The mean index doesn't rise from 656 nm to 486, where it is 1.89 and 1.67, so it has no Abbe number.", "Sunlight (AM1.5G) offers 9.5 mA/cm² above the band gap of 2.26 eV, of which a film 500 nm thick on a mirror, with no reflection at its front, absorbs 8.4. With only the radiative loss of a perfect absorber with that gap, a film's efficiency would be 15.2%. That is as uncertain as the absorption near the edge.", "The shift exceeds the gap that it corrects, so the strength of the absorption near the edge is uncertain. Where that absorption is strong, the index is uncertain too, even at long wavelengths. In a magnet one shift for all transitions is crude, and those within an ion's own shell, which colour many such crystals, are missing. r²SCAN+U misplaces the f levels of Eu, so the transitions from or to them are unreliable.", "The remaining notes are on the crystal's structure and ground state.", "The lowest calculated mixture of competing phases rests on the fitted energy of Fe, with which that metal's compounds are usually off by 0.1 eV for each of its atoms, and seldom by over 0.3. Alloys and other metal-rich compounds of Fe are left out in r²SCAN+U, and one of them might lower the mixture.", "Going by its formulas, the lowest mixture of competing phases holds more trivalent Eu than the crystal does. r²SCAN binds that ion too weakly, and so puts the crystal too low against that mixture.", "The magnetic order is undecided, since the lowest states are too close to rank with confidence."]}, "run_times": {"this_property": ["HSE06 single point with band energies (22 atoms, 36 k-points, bands at 6 k-points, spin-polarised): 1.8 min on 16 vCPUs (Intel Xeon).", "r²SCAN+U single point with independent-particle optics (22 atoms, 168 k-points, 183 bands, k·p interpolation between the k-points, spin-polarised): 2.1 min on 16 vCPUs (Intel Xeon).", "r²SCAN+U single point with independent-particle optics (22 atoms, 168 k-points, 1 k-point for the optics, 60 empty bands, spin-polarised): 9.8 min on 16 vCPUs (Intel Xeon).", "Together these used 3.7 vCPU-hours."]}}